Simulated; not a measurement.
{"series": "A free film of a compound in the phase monoclinic (P2₁/c) with (001) faces, 6 layers of cations thick, in a 2×1 cell, at its crystal's own lattice, bare, doped with 1 × (2 La for the host's cation and 1 O vacancy) in the cell", "what_changes": "the compound", "about": "These values are gathered from the members' own records, and the series may have further members that aren't given here. A pair of members is compared in the methods that have both. The methods disagree on it if two put it in opposite orders, each by more than any stated margin, and it's otherwise too close to tell if one is within that margin. Signs are counted likewise. A percentage is null where the mean size is within the margin. Agreement between methods doesn't show that they're right.", "quantities": [{"quantity": "the segregation energy from the second to the top layer, in eV for each atom of the first-named dopant", "methods_and_checks": ["Single points, in VASP unless another code is named, on r²SCAN+rVV10 structures that the learned potential PET-MAD searched, at 0 K with static nuclei. One-shot HSE06 is HSE06's energy and levels on r²SCAN+rVV10's orbitals, without self-consistency. Each member is in the lowest form that was found to keep its phase and its dopants' depth, and their sites in those needn't be alike. r²SCAN+rVV10's segregation energies, against 4 estimated from annealed surfaces (Y in ZrO2 and Al2O3, Ca in MgO and Mg in Al2O3): 143% off on average (our mark is 50%), and 3 are too large in size; 4 of 4 have the right sign. This missed our marks. Their trends across dopants, and the solution energies, are unchecked. A search with twice the effort, from another seed, found a lower form, by over 0.05 eV a cell, in 3 of 35 of the dopants' depths that keep their phase. The largest gain was 1.05 eV a cell, or 70% of their mean solution energy."], "members": [{"member": "HfO2", "note": "Its record lists doubts. ", "r²SCAN+rVV10": -0.804, "r²SCAN": -0.745, "PBEsol": -0.647, "LDA": -0.761, "one-shot HSE06": -0.624}, {"member": "ZrO2", "note": "Its record lists doubts.", "r²SCAN+rVV10": -0.475, "r²SCAN": -0.441, "PBEsol": -0.375, "LDA": -0.479, "one-shot HSE06": -0.369}, {"member": "Hf0.5Zr0.5O2", "note": "Its record lists doubts.", "r²SCAN+rVV10": -0.596, "r²SCAN": -0.554, "PBEsol": -0.477, "LDA": -0.571, "one-shot HSE06": -0.458}], "agreement": {"margin": 0.03, "all methods": {"on_each_member's_sign": {"agree": 3, "disagree": 0}, "on_each_pair's_order": {"agree": 3, "disagree": 0}}, "r²SCAN against r²SCAN+rVV10": {"on_each_member's_sign": {"agree": 3, "disagree": 0}, "on_each_pair's_order": {"agree": 3, "disagree": 0}, "mean_difference": 0.045, "mean_absolute_difference_as_percent_of_the_mean_size": 7.2, "mean_absolute_difference_in_changes_between_members_as_percent_of_their_mean_size": 7.6}, "PBEsol against r²SCAN+rVV10": {"on_each_member's_sign": {"agree": 3, "disagree": 0}, "on_each_pair's_order": {"agree": 3, "disagree": 0}, "mean_difference": 0.125, "mean_absolute_difference_as_percent_of_the_mean_size": 20.1, "mean_absolute_difference_in_changes_between_members_as_percent_of_their_mean_size": 17.3}, "LDA against r²SCAN+rVV10": {"on_each_member's_sign": {"agree": 3, "disagree": 0}, "on_each_pair's_order": {"agree": 3, "disagree": 0}, "mean_difference": 0.0213, "mean_absolute_difference_as_percent_of_the_mean_size": 3.8, "mean_absolute_difference_in_changes_between_members_as_percent_of_their_mean_size": 14.3}, "one-shot HSE06 against r²SCAN+rVV10": {"on_each_member's_sign": {"agree": 3, "disagree": 0}, "on_each_pair's_order": {"agree": 3, "disagree": 0}, "mean_difference": 0.141, "mean_absolute_difference_as_percent_of_the_mean_size": 22.6, "mean_absolute_difference_in_changes_between_members_as_percent_of_their_mean_size": 22.5}}}, {"quantity": "the solution energy in the top layer, against the dopants' and the host's own compounds, in eV for each atom of the first-named dopant", "methods_and_checks": ["Single points, in VASP unless another code is named, on r²SCAN+rVV10 structures that the learned potential PET-MAD searched, at 0 K with static nuclei. One-shot HSE06 is HSE06's energy and levels on r²SCAN+rVV10's orbitals, without self-consistency. Each member is in the lowest form that was found to keep its phase and its dopants' depth, and their sites in those needn't be alike. r²SCAN+rVV10's segregation energies, against 4 estimated from annealed surfaces (Y in ZrO2 and Al2O3, Ca in MgO and Mg in Al2O3): 143% off on average (our mark is 50%), and 3 are too large in size; 4 of 4 have the right sign. This missed our marks. Their trends across dopants, and the solution energies, are unchecked. A search with twice the effort, from another seed, found a lower form, by over 0.05 eV a cell, in 3 of 35 of the dopants' depths that keep their phase. The largest gain was 1.05 eV a cell, or 70% of their mean solution energy."], "members": [{"member": "HfO2", "note": "Its record lists doubts. ", "r²SCAN+rVV10": -0.971, "r²SCAN": -0.905, "PBEsol": -0.895, "LDA": -1.075, "one-shot HSE06": -0.881}, {"member": "ZrO2", "note": "Its record lists doubts.", "r²SCAN+rVV10": -0.685, "r²SCAN": -0.645, "PBEsol": -0.637, "LDA": -0.797, "one-shot HSE06": -0.652}, {"member": "Hf0.5Zr0.5O2", "note": "Its record lists doubts.", "r²SCAN+rVV10": -0.849, "r²SCAN": -0.788, "PBEsol": -0.822, "LDA": -0.999, "one-shot HSE06": -0.798}], "agreement": {"margin": 0.03, "all methods": {"on_each_member's_sign": {"agree": 3, "disagree": 0}, "on_each_pair's_order": {"agree": 3, "disagree": 0}}, "r²SCAN against r²SCAN+rVV10": {"on_each_member's_sign": {"agree": 3, "disagree": 0}, "on_each_pair's_order": {"agree": 3, "disagree": 0}, "mean_difference": 0.0557, "mean_absolute_difference_as_percent_of_the_mean_size": 6.7, "mean_absolute_difference_in_changes_between_members_as_percent_of_their_mean_size": 9.1}, "PBEsol against r²SCAN+rVV10": {"on_each_member's_sign": {"agree": 3, "disagree": 0}, "on_each_pair's_order": {"agree": 3, "disagree": 0}, "mean_difference": 0.0503, "mean_absolute_difference_as_percent_of_the_mean_size": 6.0, "mean_absolute_difference_in_changes_between_members_as_percent_of_their_mean_size": 17.1}, "LDA against r²SCAN+rVV10": {"on_each_member's_sign": {"agree": 3, "disagree": 0}, "on_each_pair's_order": {"agree": 3, "disagree": 0}, "mean_difference": -0.122, "mean_absolute_difference_as_percent_of_the_mean_size": 14.6, "mean_absolute_difference_in_changes_between_members_as_percent_of_their_mean_size": 16.1}, "one-shot HSE06 against r²SCAN+rVV10": {"on_each_member's_sign": {"agree": 3, "disagree": 0}, "on_each_pair's_order": {"agree": 3, "disagree": 0}, "mean_difference": 0.058, "mean_absolute_difference_as_percent_of_the_mean_size": 6.9, "mean_absolute_difference_in_changes_between_members_as_percent_of_their_mean_size": 19.9}}}, {"quantity": "the segregation energy from the middle to the top layer, in eV for each atom of the first-named dopant", "methods_and_checks": ["Single points, in VASP unless another code is named, on r²SCAN+rVV10 structures that the learned potential PET-MAD searched, at 0 K with static nuclei. One-shot HSE06 is HSE06's energy and levels on r²SCAN+rVV10's orbitals, without self-consistency. Each member is in the lowest form that was found to keep its phase and its dopants' depth, and their sites in those needn't be alike. r²SCAN+rVV10's segregation energies, against 4 estimated from annealed surfaces (Y in ZrO2 and Al2O3, Ca in MgO and Mg in Al2O3): 143% off on average (our mark is 50%), and 3 are too large in size; 4 of 4 have the right sign. This missed our marks. Their trends across dopants, and the solution energies, are unchecked. A search with twice the effort, from another seed, found a lower form, by over 0.05 eV a cell, in 3 of 35 of the dopants' depths that keep their phase. The largest gain was 1.05 eV a cell, or 70% of their mean solution energy."], "members": [{"member": "ZrO2", "note": "Its record lists doubts.", "r²SCAN+rVV10": -1.047, "r²SCAN": -1.036, "PBEsol": -0.989, "LDA": -1.097, "one-shot HSE06": -1.032}, {"member": "Hf0.5Zr0.5O2", "note": "Its record lists doubts.", "r²SCAN+rVV10": -1.304, "r²SCAN": -1.267, "PBEsol": -1.211, "LDA": -1.307, "one-shot HSE06": -1.215}], "agreement": {"margin": 0.03, "all methods": {"on_each_member's_sign": {"agree": 2, "disagree": 0}, "on_each_pair's_order": {"agree": 1, "disagree": 0}}, "r²SCAN against r²SCAN+rVV10": {"on_each_member's_sign": {"agree": 2, "disagree": 0}, "on_each_pair's_order": {"agree": 1, "disagree": 0}, "mean_difference": 0.024, "mean_absolute_difference_as_percent_of_the_mean_size": 2.0, "mean_absolute_difference_in_changes_between_members_as_percent_of_their_mean_size": 10.1}, "PBEsol against r²SCAN+rVV10": {"on_each_member's_sign": {"agree": 2, "disagree": 0}, "on_each_pair's_order": {"agree": 1, "disagree": 0}, "mean_difference": 0.0755, "mean_absolute_difference_as_percent_of_the_mean_size": 6.4, "mean_absolute_difference_in_changes_between_members_as_percent_of_their_mean_size": 13.6}, "LDA against r²SCAN+rVV10": {"on_each_member's_sign": {"agree": 2, "disagree": 0}, "on_each_pair's_order": {"agree": 1, "disagree": 0}, "mean_difference": -0.0265, "mean_absolute_difference_as_percent_of_the_mean_size": 2.3, "mean_absolute_difference_in_changes_between_members_as_percent_of_their_mean_size": 18.3}, "one-shot HSE06 against r²SCAN+rVV10": {"on_each_member's_sign": {"agree": 2, "disagree": 0}, "on_each_pair's_order": {"agree": 1, "disagree": 0}, "mean_difference": 0.052, "mean_absolute_difference_as_percent_of_the_mean_size": 4.4, "mean_absolute_difference_in_changes_between_members_as_percent_of_their_mean_size": 28.8}}}, {"quantity": "the segregation energy from the middle to the second layer, in eV for each atom of the first-named dopant", "methods_and_checks": ["Single points, in VASP unless another code is named, on r²SCAN+rVV10 structures that the learned potential PET-MAD searched, at 0 K with static nuclei. One-shot HSE06 is HSE06's energy and levels on r²SCAN+rVV10's orbitals, without self-consistency. Each member is in the lowest form that was found to keep its phase and its dopants' depth, and their sites in those needn't be alike. r²SCAN+rVV10's segregation energies, against 4 estimated from annealed surfaces (Y in ZrO2 and Al2O3, Ca in MgO and Mg in Al2O3): 143% off on average (our mark is 50%), and 3 are too large in size; 4 of 4 have the right sign. This missed our marks. Their trends across dopants, and the solution energies, are unchecked. A search with twice the effort, from another seed, found a lower form, by over 0.05 eV a cell, in 3 of 35 of the dopants' depths that keep their phase. The largest gain was 1.05 eV a cell, or 70% of their mean solution energy."], "members": [{"member": "ZrO2", "note": "Its record lists doubts.", "r²SCAN+rVV10": -0.572, "r²SCAN": -0.595, "PBEsol": -0.614, "LDA": -0.618, "one-shot HSE06": -0.663}, {"member": "Hf0.5Zr0.5O2", "note": "Its record lists doubts.", "r²SCAN+rVV10": -0.708, "r²SCAN": -0.714, "PBEsol": -0.734, "LDA": -0.736, "one-shot HSE06": -0.757}], "agreement": {"margin": 0.03, "all methods": {"on_each_member's_sign": {"agree": 2, "disagree": 0}, "on_each_pair's_order": {"agree": 1, "disagree": 0}}, "r²SCAN against r²SCAN+rVV10": {"on_each_member's_sign": {"agree": 2, "disagree": 0}, "on_each_pair's_order": {"agree": 1, "disagree": 0}, "mean_difference": -0.0145, "mean_absolute_difference_as_percent_of_the_mean_size": 2.3, "mean_absolute_difference_in_changes_between_members_as_percent_of_their_mean_size": 12.5}, "PBEsol against r²SCAN+rVV10": {"on_each_member's_sign": {"agree": 2, "disagree": 0}, "on_each_pair's_order": {"agree": 1, "disagree": 0}, "mean_difference": -0.034, "mean_absolute_difference_as_percent_of_the_mean_size": 5.3, "mean_absolute_difference_in_changes_between_members_as_percent_of_their_mean_size": 11.8}, "LDA against r²SCAN+rVV10": {"on_each_member's_sign": {"agree": 2, "disagree": 0}, "on_each_pair's_order": {"agree": 1, "disagree": 0}, "mean_difference": -0.037, "mean_absolute_difference_as_percent_of_the_mean_size": 5.8, "mean_absolute_difference_in_changes_between_members_as_percent_of_their_mean_size": 13.2}, "one-shot HSE06 against r²SCAN+rVV10": {"on_each_member's_sign": {"agree": 2, "disagree": 0}, "on_each_pair's_order": {"agree": 1, "disagree": 0}, "mean_difference": -0.07, "mean_absolute_difference_as_percent_of_the_mean_size": 10.9, "mean_absolute_difference_in_changes_between_members_as_percent_of_their_mean_size": 30.9}}}, {"quantity": "the solution energy in the middle, against the dopants' and the host's own compounds, in eV for each atom of the first-named dopant", "methods_and_checks": ["Single points, in VASP unless another code is named, on r²SCAN+rVV10 structures that the learned potential PET-MAD searched, at 0 K with static nuclei. One-shot HSE06 is HSE06's energy and levels on r²SCAN+rVV10's orbitals, without self-consistency. Each member is in the lowest form that was found to keep its phase and its dopants' depth, and their sites in those needn't be alike. r²SCAN+rVV10's segregation energies, against 4 estimated from annealed surfaces (Y in ZrO2 and Al2O3, Ca in MgO and Mg in Al2O3): 143% off on average (our mark is 50%), and 3 are too large in size; 4 of 4 have the right sign. This missed our marks. Their trends across dopants, and the solution energies, are unchecked. A search with twice the effort, from another seed, found a lower form, by over 0.05 eV a cell, in 3 of 35 of the dopants' depths that keep their phase. The largest gain was 1.05 eV a cell, or 70% of their mean solution energy."], "members": [{"member": "ZrO2", "note": "Its record lists doubts.", "r²SCAN+rVV10": 0.362, "r²SCAN": 0.391, "PBEsol": 0.352, "LDA": 0.301, "one-shot HSE06": 0.38}, {"member": "Hf0.5Zr0.5O2", "note": "Its record lists doubts.", "r²SCAN+rVV10": 0.456, "r²SCAN": 0.479, "PBEsol": 0.389, "LDA": 0.308, "one-shot HSE06": 0.417}], "agreement": {"margin": 0.03, "all methods": {"on_each_member's_sign": {"agree": 2, "disagree": 0}, "on_each_pair's_order": {"agree": 0, "disagree": 0, "too_close_to_tell": 1}}, "r²SCAN against r²SCAN+rVV10": {"on_each_member's_sign": {"agree": 2, "disagree": 0}, "on_each_pair's_order": {"agree": 1, "disagree": 0}, "mean_difference": 0.026, "mean_absolute_difference_as_percent_of_the_mean_size": 6.4, "mean_absolute_difference_in_changes_between_members_as_percent_of_their_mean_size": 6.4}, "PBEsol against r²SCAN+rVV10": {"on_each_member's_sign": {"agree": 2, "disagree": 0}, "on_each_pair's_order": {"agree": 1, "disagree": 0}, "mean_difference": -0.0385, "mean_absolute_difference_as_percent_of_the_mean_size": 9.4, "mean_absolute_difference_in_changes_between_members_as_percent_of_their_mean_size": 60.6}, "LDA against r²SCAN+rVV10": {"on_each_member's_sign": {"agree": 2, "disagree": 0}, "on_each_pair's_order": {"agree": 0, "disagree": 0, "too_close_to_tell": 1}, "mean_difference": -0.105, "mean_absolute_difference_as_percent_of_the_mean_size": 25.6, "mean_absolute_difference_in_changes_between_members_as_percent_of_their_mean_size": 92.6}, "one-shot HSE06 against r²SCAN+rVV10": {"on_each_member's_sign": {"agree": 2, "disagree": 0}, "on_each_pair's_order": {"agree": 1, "disagree": 0}, "mean_difference": -0.0105, "mean_absolute_difference_as_percent_of_the_mean_size": 7.0, "mean_absolute_difference_in_changes_between_members_as_percent_of_their_mean_size": 60.6}}}]}